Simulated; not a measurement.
{"formula": "Al6C3N2", "space_group": "R-3m", "property": "electric field gradients and quadrupole couplings", "method": {"name": "r²SCAN", "program": "dft", "known_error": "In our tests on 74 crystals, 83 quadrupole couplings of various elements lay typically 10% from the measured ones, and within 25% four times in five, though small ones can be far off."}, "notes": ["The gradients are for atoms at rest. Vzz is the tensor's principal value of largest size. A coupling is the size of eQVzz/h, for the isotope's tabulated quadrupole moment Q (Stone, IAEA, INDC(NDS)-0833, 2021). A site's number counts its element's sites in the structure's order."], "caution": "Some of these results are doubtful; see the notes after them.", "structure": {"cell": {"a": 3.256, "c": 40.255}, "sites": [["Al", "6c", 0, 0, 0.0873], ["Al", "6c", 0, 0, 0.1893], ["Al", "6c", 0, 0, 0.3087], ["C", "3a", 0, 0, 0], ["C", "6c", 0, 0, 0.1349], ["N", "6c", 0, 0, 0.2637]], "relaxed_in": "r²SCAN", "starting_structure": "a measured one from the Crystallography Open Database"}, "values": {"sites": {"Al1": {"Vzz_1e21_V_per_m2": -3.2, "asymmetry": 0.0, "Vzz_axis": "along c (towards a neighbouring C)", "isotope": "27Al", "quadrupole_coupling_size_MHz": 11.4, "highest_NQR_line_MHz": 3.41}, "Al2": {"Vzz_1e21_V_per_m2": 5.5, "asymmetry": 0.0, "Vzz_axis": "along c", "isotope": "27Al", "quadrupole_coupling_size_MHz": 19.5, "highest_NQR_line_MHz": 5.85}, "Al3": {"Vzz_1e21_V_per_m2": -4.37, "asymmetry": 0.0, "Vzz_axis": "along c (towards a neighbouring N)", "isotope": "27Al", "quadrupole_coupling_size_MHz": 15.5, "highest_NQR_line_MHz": 4.65}, "C1": {"Vzz_1e21_V_per_m2": -0.43, "asymmetry": 0.0}, "C2": {"Vzz_1e21_V_per_m2": 1.48, "asymmetry": 0.0}, "N": {"Vzz_1e21_V_per_m2": -0.66, "asymmetry": 0.0, "isotope": "14N", "quadrupole_coupling_size_MHz": 0.327, "highest_NQR_line_MHz": 0.245}}}, "ground_state": {"method": "r²SCAN", "program": "dft", "energy_above_hull_meV_per_atom": 101, "magnetic_order": "none"}, "notes_on_the_results": {"notes": ["By Löwdin's projections, Al1's p orbital along the axis of Vzz holds 0.50 electrons, and the two across it 0.43 each on average; Al2's p orbital along the axis of Vzz holds 0.44 electrons, and the two across it 0.53 each on average; Al3's p orbital along the axis of Vzz holds 0.53 electrons, and the two across it 0.48 each on average. These counts move charge from anions to cations, so they compare only between sites with like neighbours, and to about 0.03 electron. So small an imbalance says little about the gradient.", "At C1, C2 and N, a coarser mesh of k-points may change the gradient by up to a quarter, or by 0.04 × 10²¹ V/m² where it is small.", "The remaining notes are on the crystal's structure and ground state.", "The ground state's bands, in r²SCAN, touch or overlap only slightly, and that functional can close a real gap."]}, "run_times": {"this_property": ["r²SCAN single point with electric field gradients (11 atoms, 1,600 k-points): 3 s on 16 vCPUs (AMD EPYC).", "r²SCAN single point with electric field gradients (11 atoms, 675 k-points): 7 s on 4 vCPUs (AMD EPYC).", "r²SCAN single point (11 atoms, 675 k-points): 8 s on 4 vCPUs (Intel Xeon).", "Together these used 1.8 vCPU-minutes."]}}